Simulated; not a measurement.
{"formula": "Y2NiIn2Sn4", "space_group": "Cmmm", "property": "relaxed structure and formation energy", "method": {"name": "r²SCAN", "program": "dft", "known_error": "On alloys and other crystals with few anions or none in our tests, it missed measured formation enthalpies by 0.05 eV per atom and volumes by 1.5% on average. Its competing phases and elements may have used any of our builds. Put on one zero, their energies agreed within 0.13 meV per atom in nine of ten, but about one magnetic run in fifty ended in another state."}, "notes": ["A learned potential took the relaxation's first steps, and DFT finished it. No distortion of lower symmetry was looked for, except any that an order of spins or orbitals brings, so the crystal may be unstable against one.", "The values with spin–orbit coupling rest on a further run, with no atom moved. All the others leave it out.", "The hull is built from a list of measured and predicted phases of these elements, in the same method. Most of those were relaxed by a learned potential and then loosely by DFT, which in a few left the potential's cell as it was.", "In our tests the cohesive energies of 22 transition metals missed by 0.4 eV per atom on average, and a compound carries its elements' errors in proportion.", "The states at the Fermi level are averaged over about 0.1 eV.", "A label such as Sn1 counts that element's sites, in the structure's order.", "Our list of phases has no other structure of this formula, so none was compared.", "r²SCAN puts grey tin, the reference for Sn, about 0.1 eV per atom too far below white tin, the metal (against the real difference in Mehl et al., arXiv:2010.07168). So a metal's formation energy can be about 0.1 eV too high for each Sn atom, as our fit to measured intermetallics also finds, with a wide scatter. That changes its energy above the hull only where elemental Sn is a competing phase."], "values": {"formation_energy_eV_per_atom": -0.482, "energy_above_hull_meV_per_atom": 18, "cohesive_energy_eV_per_atom": 3.9, "band_gap_eV": 0.0, "states_at_fermi_level_per_eV_per_atom": 0.42, "unenhanced_sommerfeld_coefficient_mJ_per_K2_per_mol_of_atoms": 0.99, "density_g_per_cm3": 7.2, "volume_Å3_per_atom": 24.12, "magnetic_order": "none", "formation_energy_with_spin_orbit_eV_per_atom": -0.483, "band_gap_with_spin_orbit_eV": 0.0, "states_at_fermi_level_with_spin_orbit_per_eV_per_atom": 0.43, "dimensions_of_bonding": 3, "is_polar": false, "nearest_neighbours_Å": {"Ni–In": 2.67, "Ni–Sn": 2.67, "Sn–Sn": 2.98, "Y–Sn": 3.14}, "neighbours": {"Y": "8 Sn (4 at 3.14, 2 at 3.35 and 2 at 3.45 Å) and 2 In at 3.33 Å", "Ni": "4 Sn at 2.67 Å and 4 In at 2.67 Å", "In": "2 Ni at 2.67 Å (108° apart), 4 Sn at 3.08 Å, 1 In at 3.14 Å and 2 Y at 3.33 Å", "Sn1": "2 Ni at 2.67 Å (110° apart), 1 Sn at 3.05 Å, 4 In at 3.08 Å and 2 Y at 3.35 Å", "Sn2": "2 Sn at 2.98 Å and 6 Y (4 at 3.14 and 2 at 3.45 Å)"}, "shortest_distances_of_other_pairs_Å": {"Y–Y": 3.93}, "lowest_mixture_of_other_formulas": [{"formula": "Y2NiSn6", "space_group": "Cmmm", "share_of_atoms": 0.538, "formation_energy_eV_per_atom": -0.489, "structure_is_by_analogy": true}, {"formula": "YIn3", "space_group": "Pm-3m", "share_of_atoms": 0.274, "formation_energy_eV_per_atom": -0.528, "structure_is_from": "the Materials Project"}, {"formula": "YNiSn2", "space_group": "Pnma", "share_of_atoms": 0.137, "formation_energy_eV_per_atom": -0.6, "structure_is_from": "the Materials Project"}, {"formula": "NiInSn", "space_group": "F-43m", "share_of_atoms": 0.051, "formation_energy_eV_per_atom": -0.198, "structure_is_from": "OQMD"}], "energy_above_that_mixture_meV_per_atom": 18}, "structure": {"cell": {"a": 4.325, "b": 22.888, "c": 4.387}, "sites": [["Y", "4i", 0, 0.1783, 0], ["Ni", "2c", 0.5, 0, 0.5], ["In", "4j", 0, 0.0685, 0.5], ["Sn", "4i", 0, 0.4334, 0], ["Sn", "4j", 0, 0.2947, 0.5]], "relaxed_in": "r²SCAN", "before_relaxation": {"source": "a calculated one, made by putting other elements into a structure from the Materials Project or the Crystallography Open Database and relaxing it with the learned potential PET-OMat", "space_group": "Cmmm", "cell": {"a": 4.428, "b": 22.556, "c": 4.4}, "sites": [["Y", "4i", 0, 0.179, 0], ["Ni", "2c", 0.5, 0, 0.5], ["In", "4j", 0, 0.0694, 0.5], ["Sn", "4i", 0, 0.4312, 0], ["Sn", "4j", 0, 0.2964, 0.5]]}}, "notes_on_the_results": {"notes": ["The formation energy is relative to hcp Y (ferromagnetic in r²SCAN, unlike the real metal; the moments lower that metal by about 40 meV per Y atom), ferromagnetic fcc Ni, tetragonal In and grey Sn.", "No lower state came from starting with parallel spins."]}, "run_times": {"relaxation_and_ground_state": ["r²SCAN single point, 5 runs (9 atoms): from 13 s (160 k-points, light settings) to 31 s (160 k-points, spin-polarised, light settings) on 4 vCPUs, summing to 95 s.", "r²SCAN relaxation (9 atoms, 243 k-points, 6 steps): 57 s on 4 vCPUs (Intel Xeon Platinum 8259CL).", "r²SCAN single point with band energies (9 atoms, 243 k-points, bands at 198 k-points): 39 s on 4 vCPUs (Intel Xeon Platinum 8259CL).", "r²SCAN single point with density of states (9 atoms, 100 k-points, 800-point k-mesh for the density of states): 27 s on 4 vCPUs (Intel Xeon Platinum 8488C).", "r²SCAN+SOC single point with density of states (9 atoms, 100 k-points, 800-point k-mesh for the density of states): 19 s on 16 vCPUs (AMD EPYC).", "Together these used 20 vCPU-minutes."]}}